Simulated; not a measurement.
{"formula": "CuAgAl2", "space_group": "P4/mmm", "property": "Bader charges", "method": {"name": "r²SCAN, with Bader's analysis of the density", "program": "our DFT code", "known_error": "In our tests on over 100 crystals, our DFT code's and VASP's mean charges of an element differed by 0.01 e in the median, and by about 0.3 e at most, in perchlorates, where our DFT code's match a calculation with all the electrons."}, "notes": ["A Bader charge is not an oxidation state: in a salt it's usually smaller, and in an alloy it also counts how the atoms share the space.", "Our own script averages the atoms' charges, and gives any maximum of the density on a bond between two like atoms of a non-metal or metalloid to those atoms.", "Electrons between the atoms, as in an electride, count as an atom's unless the density has a maximum there."], "values": {"mean_charges_e": {"Cu": -1.3, "Ag": -0.6, "Al": 0.95}, "mean_basin_volumes_Å3": {"Cu": 17.4, "Ag": 19.3, "Al": 11.2}}, "structure": {"cell": {"a": 2.81, "c": 7.5}, "sites": [["Cu", "1a", 0, 0, 0], ["Ag", "1b", 0, 0, 0.5], ["Al", "2h", 0.5, 0.5, 0.2204]], "relaxed_in": "r²SCAN", "starting_structure": "a calculated one from the Alexandria database"}, "ground_state": {"method": "r²SCAN", "program": "our DFT code", "energy_above_hull_meV_per_atom": 101, "magnetic_order": "none"}, "run_times": {"this_property": ["Our DFT code, r²SCAN single point with Bader charges (4 atoms, 3,468 k-points): 31 s on 4 vCPUs (Intel Xeon)."]}}